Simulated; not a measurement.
{"material": "amorphous SiO₂/largely crystalline HfO₂ with an oxide layer of 50% Be and 50% Cs", "family": "dipole layers between amorphous silica and largely crystalline hafnia", "design": {"dopant": "Cs", "codopant": "Be", "share": 50}, "added_cations_1e14_per_cm2": {"Be": 3.63, "Cs": 3.63}, "method": "Learned potentials made this structure. NEP89 quenched the two films, and PET-MAD relaxed them, and then, with every mass set to 25 u, melted the middle of the stack at 5000 K, held it at 3200 K for 4.5 ps, cooled it to 1400 K in 9 ps and then to 100 K, and relaxed it. r²SCAN at 500 eV (PAW, Γ point, dipole correction) then relaxed it for up to 12 steps, towards 0.12 eV/Å. Atoms tagged 0 stayed where the potentials put them, and those tagged 2 moved as one body. The undoped stacks' and crystalline oxides' values were calculated beforehand in the DFT code, with the same PAW files. A threshold shift is the vacuum step of a blank, which is the same stack with a layer of HfO₂, less this stack's.", "check_against_measurements": "This method missed its check: for six elements, differences between mean shifts were 0.32 V off, where 0.25 was allowed and predicting no change gives 0.44. That supports a large change's direction, and not its size. The other quantities are unchecked. No measured shift was compared for Be. No measured shift was compared for Cs.", "limits": "There is no silicon channel, gate metal or fixed charge, and the layer was put at the interface by hand. The potentials have no explicit long-range electrostatics. PET-MAD's energies favour large dipoles more than r²SCAN's do, so it probably exaggerates differences between layers. The slab's free faces can set its gap. The melt's height is fixed by an assumed volume for each oxide, which the added thickness mostly repeats.", "note": "This is one small glass. Its step scatters from glass to glass by 0.6 to 1.2 V, depending on the layer, so only the mean of many is a prediction. A state's shares are as the DFT code divides it among the atoms, and another division would give other shares.", "zero_of_the_shifts": "The blank only adds HfO₂ to HfO₂, which should shift nothing, yet its vacuum step lies 0.26 ± 0.05 V from that of the stack with no layer, for an unknown cause. So the zero of these shifts is unsure by about that much, and those from the blank were mostly more negative than the measured ones.", "threshold_shift_of_all_cells_V": {"mean": -1.373, "standard_error": 0.101, "cells": 124, "mean_from_the_stack_with_no_layer": -1.105}, "r2SCAN": {"vacuum_step_hafnia_less_silica_eV": 2.016, "slab_gap_eV": 2.346, "highest_filled_state_shares": {"O": 0.96, "Si": 0.0, "Hf": 0.04, "Be": 0.0, "Cs": 0.0}, "lowest_empty_state_shares": {"O": 0.71, "Si": 0.28, "Hf": 0.0, "Be": 0.0, "Cs": 0.01}, "threshold_shift_V": -3.398, "largest_force_left_eV_per_angstrom": 0.105, "dopants": {"Be": {"effective_coordination_number": 3.39, "oxygen_bond_angstrom": 1.596, "share_of_its_oxygens_on_Si": 0.21, "share_of_its_oxygens_on_Hf": 0.79}, "Cs": {"effective_coordination_number": 6.15, "oxygen_bond_angstrom": 3.028, "share_of_its_oxygens_on_Si": 0.59, "share_of_its_oxygens_on_Hf": 0.48}}, "Si_O_Si_bridges": 44, "oxygens_on_one_Si": 8, "O_O_bonds": 0}, "structure_from_the_learned_potentials": {"cell_angstrom": [10.5, 10.5, 29.0], "elements": "O O O O O O O O Si O Si O O O Si O Si O O Si O Si O O Si Si Si O O O Si O O O Si O Si O O O Si O O O O O O O O Si Si Si Si O Si O O O O Si O O Si O Si O Si O O O Si Si Hf O O Hf Hf O O O O Hf O O O O O Hf O Hf O O O O Hf O O Hf O Hf O Hf O O O O O O Hf O O O O Hf Hf Hf O Hf O O Hf O O O Hf O Hf O O O Hf Hf O O Hf O Hf O O O Hf O Hf O O Be O O Cs Cs O Cs Cs Be O Be Be O", "tags": "00101010110110110010100000011110010101010110100010100010111100111010101121212222121221211112112121121212221122221211212211212212212211211112121111111111111111", "positions_angstrom": [[5.346, 7.885, 5.522], [6.791, 5.822, 5.923], [6.82, 0.059, 10.314], [0.037, 2.566, 6.738], [5.79, 6.633, 11.89], [3.437, 4.273, 8.157], [7.161, 4.703, 12.822], [1.665, 0.792, 5.77], [4.634, 7.441, 16.844], [6.73, 2.504, 9.762], [1.586, 2.216, 6.532], [7.434, 5.218, 10.089], [2.024, 9.266, 11.313], [2.336, 8.826, 7.268], [7.578, 1.166, 9.42], [1.739, 3.381, 10.026], [7.77, 0.373, 6.37], [4.191, 5.452, 5.898], [5.242, 4.19, 11.086], [1.474, 7.513, 7.745], [10.39, 10.431, 12.055], [8.383, 5.905, 6.192], [7.542, 0.557, 7.966], [5.347, 9.317, 7.718], [9.937, 8.491, 5.982], [5.214, 8.133, 8.833], [2.143, 9.734, 5.907], [0.735, 5.036, 11.92], [5.92, 9.472, 12.353], [3.918, 8.337, 9.754], [9.477, 1.177, 11.584], [5.153, 6.782, 7.918], [8.458, 3.424, 8.057], [0.4, 7.68, 12.48], [2.932, 2.97, 8.972], [1.408, 9.527, 14.068], [5.375, 6.476, 6.32], [7.965, 8.007, 12.404], [8.534, 5.994, 7.817], [3.33, 7.412, 15.893], [9.028, 3.075, 6.559], [5.509, 1.631, 11.964], [9.925, 4.619, 9.737], [8.937, 9.77, 6.071], [1.567, 7.396, 9.349], [9.098, 7.178, 5.445], [3.725, 9.862, 5.466], [1.899, 6.135, 6.965], [9.109, 1.14, 9.984], [8.52, 4.809, 8.927], [6.535, 8.068, 11.665], [2.922, 4.879, 6.726], [5.168, 9.394, 6.09], [10.449, 7.977, 7.436], [6.565, 0.39, 11.875], [0.84, 8.941, 5.203], [6.418, 8.097, 9.972], [10.23, 2.638, 11.673], [8.038, 0.971, 12.408], [0.417, 3.902, 10.812], [6.382, 10.398, 5.657], [2.355, 1.893, 7.918], [2.578, 7.954, 10.526], [4.1, 2.24, 9.791], [5.375, 2.65, 10.677], [8.192, 1.866, 5.862], [0.947, 9.262, 12.573], [2.261, 3.598, 5.934], [2.692, 6.762, 11.603], [8.988, 4.465, 5.707], [1.439, 6.36, 12.593], [6.485, 5.182, 11.467], [3.871, 2.39, 23.372], [8.139, 6.589, 14.756], [2.582, 4.143, 23.742], [0.514, 9.163, 15.914], [1.206, 4.142, 22.272], [0.083, 9.393, 21.976], [7.863, 5.886, 21.782], [7.858, 9.387, 21.781], [3.815, 0.634, 19.555], [3.868, 9.39, 23.373], [6.971, 4.128, 15.747], [5.336, 5.891, 21.974], [5.022, 7.64, 23.793], [6.576, 4.224, 20.128], [2.609, 9.391, 21.79], [5.412, 4.308, 18.39], [4.793, 8.86, 17.644], [0.206, 4.421, 18.609], [9.135, 1.141, 18.806], [7.827, 7.639, 23.734], [7.456, 8.849, 17.836], [4.382, 5.315, 14.588], [1.205, 7.643, 22.274], [1.609, 9.672, 17.806], [2.577, 0.641, 23.744], [2.686, 9.517, 19.595], [1.613, 5.926, 18.226], [3.873, 5.89, 23.37], [6.612, 0.547, 20.021], [6.457, 4.142, 22.267], [1.296, 0.601, 20.094], [10.268, 7.643, 23.797], [5.024, 4.141, 23.795], [2.579, 7.643, 23.745], [1.429, 2.6, 18.103], [1.468, 4.043, 20.205], [9.116, 9.39, 23.365], [2.613, 5.894, 21.789], [0.086, 2.393, 21.976], [5.332, 9.393, 21.977], [6.029, 7.163, 15.991], [9.118, 2.392, 23.366], [7.81, 2.274, 19.65], [6.047, 9.149, 19.244], [5.019, 0.642, 23.797], [2.966, 2.545, 19.576], [7.826, 0.643, 23.73], [10.266, 0.642, 23.794], [6.335, 5.504, 14.609], [7.048, 3.04, 17.97], [7.829, 4.144, 23.743], [6.778, 7.493, 20.113], [6.449, 0.642, 22.265], [7.86, 2.4, 21.782], [8.213, 7.431, 16.703], [0.089, 5.894, 21.981], [10.271, 4.14, 23.796], [10.228, 7.765, 17.215], [1.203, 0.642, 22.272], [9.118, 5.89, 23.368], [9.108, 3.93, 19.811], [9.175, 8.76, 15.033], [6.452, 7.642, 22.264], [4.049, 8.002, 19.895], [3.025, 6.222, 19.671], [10.45, 0.464, 16.283], [9.825, 6.291, 19.192], [2.611, 2.388, 21.79], [8.044, 5.775, 19.761], [5.334, 2.393, 21.976], [0.448, 0.871, 18.218], [9.484, 4.04, 17.09], [1.846, 6.078, 14.084], [3.207, 6.272, 14.855], [1.43, 7.72, 19.982], [4.506, 6.153, 17.951], [7.471, 0.8, 16.015], [9.777, 4.003, 14.374], [4.206, 2.861, 17.94], [3.153, 2.574, 15.35], [9.308, 8.417, 9.899], [7.91, 4.127, 17.062], [3.986, 4.395, 19.87], [8.531, 7.834, 13.913], [0.524, 7.144, 18.624], [7.476, 5.719, 17.791]]}, "structure_after_r2SCAN": {"cell_angstrom": [10.5, 10.5, 29.0], "elements": "O O O O O O O O Si O Si O O O Si O Si O O Si O Si O O Si Si Si O O O Si O O O Si O Si O O O Si O O O O O O O O Si Si Si Si O Si O O O O Si O O Si O Si O Si O O O Si Si Hf O O Hf Hf O O O O Hf O O O O O Hf O Hf O O O O Hf O O Hf O Hf O Hf O O O O O O Hf O O O O Hf Hf Hf O Hf O O Hf O O O Hf O Hf O O O Hf Hf O O Hf O Hf O O O Hf O Hf O O Be O O Cs Cs O Cs Cs Be O Be Be O", "tags": "00101010110110110010100000011110010101010110100010100010111100111010101121212222121221211112112121121212221122221211212211212212212211211112121111111111111111", "positions_angstrom": [[5.346, 7.885, 5.522], [6.791, 5.822, 5.923], [6.792, 0.043, 10.292], [0.037, 2.566, 6.738], [5.722, 6.617, 11.789], [3.437, 4.273, 8.157], [7.198, 4.692, 12.671], [1.665, 0.792, 5.77], [4.66, 7.486, 16.569], [6.712, 2.487, 9.738], [1.586, 2.216, 6.532], [7.378, 5.219, 9.999], [2.03, 9.269, 11.218], [2.336, 8.826, 7.268], [7.562, 1.151, 9.422], [1.733, 3.395, 9.994], [7.77, 0.373, 6.37], [4.191, 5.452, 5.898], [5.2, 4.176, 11.017], [1.474, 7.513, 7.745], [10.381, 10.399, 11.956], [8.383, 5.905, 6.192], [7.542, 0.557, 7.966], [5.347, 9.317, 7.718], [9.937, 8.491, 5.982], [5.214, 8.133, 8.833], [2.143, 9.734, 5.907], [0.72, 5.03, 11.872], [5.918, 9.442, 12.328], [3.906, 8.322, 9.719], [9.476, 1.155, 11.535], [5.153, 6.782, 7.918], [8.458, 3.424, 8.057], [0.429, 7.677, 12.403], [2.932, 2.97, 8.972], [1.478, 9.591, 13.929], [5.375, 6.476, 6.32], [7.942, 7.903, 12.344], [8.534, 5.994, 7.817], [3.401, 7.501, 15.567], [9.028, 3.075, 6.559], [5.504, 1.606, 11.941], [9.919, 4.623, 9.718], [8.937, 9.77, 6.071], [1.567, 7.359, 9.331], [9.098, 7.178, 5.445], [3.725, 9.862, 5.466], [1.899, 6.135, 6.965], [9.098, 1.116, 9.938], [8.52, 4.809, 8.927], [6.514, 8.032, 11.644], [2.922, 4.879, 6.726], [5.168, 9.394, 6.09], [10.449, 7.977, 7.436], [6.557, 0.361, 11.861], [0.84, 8.941, 5.203], [6.424, 8.098, 9.938], [10.241, 2.605, 11.593], [8.037, 0.96, 12.348], [0.409, 3.894, 10.786], [6.382, 10.398, 5.657], [2.355, 1.893, 7.918], [2.581, 7.926, 10.506], [4.086, 2.209, 9.777], [5.363, 2.628, 10.665], [8.192, 1.866, 5.862], [0.966, 9.26, 12.482], [2.261, 3.598, 5.934], [2.701, 6.735, 11.57], [8.988, 4.465, 5.707], [1.436, 6.34, 12.556], [6.44, 5.179, 11.384], [3.605, 2.407, 23.093], [8.254, 6.457, 14.695], [2.316, 4.16, 23.463], [0.432, 9.291, 15.702], [0.939, 4.159, 21.993], [-0.183, 9.41, 21.696], [7.597, 5.903, 21.502], [7.592, 9.404, 21.502], [3.544, 0.737, 19.329], [3.602, 9.407, 23.094], [6.896, 3.957, 15.449], [5.07, 5.908, 21.695], [4.756, 7.658, 23.514], [6.35, 4.23, 19.86], [2.343, 9.408, 21.51], [5.213, 4.356, 18.121], [4.874, 8.917, 17.328], [-0.006, 4.427, 18.35], [8.926, 1.211, 18.52], [7.561, 7.656, 23.454], [7.524, 8.753, 17.703], [4.411, 5.3, 14.408], [0.939, 7.66, 21.995], [1.489, 9.818, 17.501], [2.311, 0.658, 23.465], [2.452, 9.608, 19.36], [1.405, 5.914, 17.988], [3.607, 5.907, 23.091], [6.424, 0.578, 19.721], [6.19, 4.159, 21.988], [0.998, 0.612, 19.816], [10.002, 7.66, 23.518], [4.758, 4.158, 23.516], [2.313, 7.66, 23.466], [1.205, 2.681, 17.807], [1.217, 4.038, 19.935], [8.85, 9.407, 23.086], [2.347, 5.911, 21.51], [-0.18, 2.41, 21.697], [5.066, 9.41, 21.698], [6.064, 7.16, 15.754], [8.852, 2.409, 23.086], [7.591, 2.292, 19.397], [6.001, 9.153, 18.981], [4.753, 0.659, 23.518], [2.75, 2.634, 19.308], [7.56, 0.66, 23.451], [10.0, 0.659, 23.515], [6.372, 5.476, 14.486], [6.787, 2.983, 17.72], [7.563, 4.161, 23.464], [6.518, 7.451, 19.849], [6.183, 0.66, 21.986], [7.594, 2.417, 21.503], [8.316, 7.282, 16.679], [-0.178, 5.911, 21.702], [10.004, 4.157, 23.517], [10.306, 7.834, 16.934], [0.937, 0.659, 21.993], [8.852, 5.907, 23.089], [8.909, 4.011, 19.575], [9.141, 8.765, 14.826], [6.186, 7.659, 21.985], [3.814, 8.09, 19.536], [2.836, 6.303, 19.397], [10.255, 0.574, 16.0], [9.44, 6.399, 18.584], [2.345, 2.406, 21.511], [7.793, 5.762, 19.511], [5.067, 2.41, 21.697], [0.24, 0.958, 17.947], [9.255, 4.007, 16.871], [1.845, 5.998, 14.022], [3.249, 6.261, 14.688], [1.183, 7.743, 19.671], [4.366, 6.226, 17.668], [7.217, 0.663, 15.851], [9.745, 3.785, 14.306], [3.966, 2.94, 17.644], [3.106, 2.599, 15.055], [9.3, 8.395, 9.92], [7.685, 4.034, 16.839], [3.77, 4.468, 19.591], [8.529, 7.733, 13.872], [0.371, 7.164, 18.321], [7.152, 5.575, 17.563]]}, "run_times": ["melt and quench of 2 cells with the learned potential PET-MAD, 64 runs (158 atoms): 2,095 to 4,221 s each on 4 vCPUs (AMD EPYC, Intel Xeon).", "r²SCAN relaxation, 125 runs (158 atoms): 93 to 1,151 s each on 16 vCPUs (AMD EPYC, Intel Xeon).", "HSE06 single point, 4 runs (158 atoms): 336 to 896 s each on 16 vCPUs (AMD EPYC, Intel Xeon)."]}